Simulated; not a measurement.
{"formula": "KC6HO4Cl2·2H2O", "space_group": "P2_1/c", "property": "one free layer's structure and bands, and the energy to peel it off the crystal", "method": {"name": "r²SCAN+rVV10, with HSE06 for the gap that is marked so", "program": "dft", "known_error": "In our tests its exfoliation energies lay within the wide scatter of measurements for three crystals and 35% under the one measurement for a fourth, the gaps of 11 monolayers were on average a fifth narrower than tunnelling spectra give on a substrate (which itself narrows them), and the ionisation energies of three dichalcogenides were within 0.15 eV of the usual values on a substrate, so that with the narrow gaps their affinities came out 0.4 to 0.6 eV too large, while wide-gap BN's ionisation energy was 1.5 eV too small. Those tests were all without HSE06."}, "notes": ["The layers touch through hydrogen atoms and may be held by hydrogen bonds, which hold none of the crystals in our tests.", "X lies along the layer's a, and Y along its b.", "The layer's values leave out spin–orbit coupling.", "The shortest contact between the crystal's layers is H–O.", "The layer was relaxed with about 14 Å of vacuum between its images, keeping its symmetry, and wasn't tested for distortions or unstable vibrations. Its cell is converged to about 0.3% by its stress, with any steps made between relaxations in fixed cells.", "The space group and the ground state are the bulk crystal's, as are the sizes of the errors in the later notes, though their warnings about the method hold for the layer too.", "The remaining notes are on the crystal's structure and ground state.", "The gap in r²SCAN+rVV10 is typically 20 to 30% too narrow, by our tests."], "caution": "Some of these results are doubtful; see the notes after them.", "values": {"exfoliation_energy_meV_per_Å2": 25.1, "exfoliation_energy_meV_per_atom": 29, "exfoliation_energy_without_relaxing_the_layer_meV_per_Å2": 35.8, "layer_band_gap_eV": 1.61, "layer_gap_is_direct": true, "layer_valence_top_at": "a point 0.9 of the way from Γ to X", "layer_conduction_bottom_at": "a point 0.9 of the way from Γ to X", "layer_band_gap_hse06_eV": 2.33, "layer_ionisation_energy_eV": 6.0, "layer_electron_affinity_eV": 4.38, "layer_magnetic_order": "none", "layer_thickness_between_outermost_nuclei_Å": 9.67, "layer_strain_when_freed_percent": {"least": -3.2, "greatest": 0.5}, "layer_spacing_in_the_crystal_Å": 9.73, "shortest_contact_between_layers_Å": 1.65}, "structure": {"free_layer": {"layer_group_in_its_standard_setting": "p2_1/b11", "cell": {"a": 6.196, "b": 14.726, "gamma": 90.0}, "columns": ["element", "x", "y", "height_Å"], "atoms": [["K", 0.1045, 0.4347, -1.86], ["K", 0.6045, 0.0653, -1.86], ["K", 0.3955, 0.9347, 1.86], ["K", 0.8955, 0.5653, 1.86], ["H", 0.3152, 0.6442, -4.789], ["H", 0.8152, 0.8558, -4.789], ["H", 0.4731, 0.4511, -3.563], ["H", 0.9731, 0.0489, -3.563], ["H", 0.3505, 0.2543, -3.254], ["H", 0.8505, 0.2457, -3.254], ["H", 0.0936, 0.1382, -3.19], ["H", 0.5936, 0.3618, -3.19], ["H", 0.277, 0.2254, -1.855], ["H", 0.777, 0.2746, -1.855], ["H", 0.223, 0.7254, 1.855], ["H", 0.723, 0.7746, 1.855], ["H", 0.4064, 0.6382, 3.19], ["H", 0.9064, 0.8618, 3.19], ["H", 0.1495, 0.7543, 3.254], ["H", 0.6495, 0.7457, 3.254], ["H", 0.0269, 0.9511, 3.563], ["H", 0.5269, 0.5489, 3.563], ["H", 0.1848, 0.1442, 4.789], ["H", 0.6848, 0.3558, 4.789], ["C", 0.3188, 0.7365, -3.578], ["C", 0.8188, 0.7635, -3.578], ["C", 0.3204, 0.825, -3.174], ["C", 0.8204, 0.675, -3.174], ["C", 0.3208, 0.6583, -2.615], ["C", 0.8208, 0.8417, -2.615], ["C", 0.325, 0.8472, -1.768], ["C", 0.825, 0.6528, -1.768], ["C", 0.3235, 0.6788, -1.246], ["C", 0.8235, 0.8212, -1.246], ["C", 0.319, 0.7685, -0.753], ["C", 0.819, 0.7315, -0.753], ["C", 0.181, 0.2685, 0.753], ["C", 0.681, 0.2315, 0.753], ["C", 0.1765, 0.1788, 1.246], ["C", 0.6765, 0.3212, 1.246], ["C", 0.175, 0.3472, 1.768], ["C", 0.675, 0.1528, 1.768], ["C", 0.1792, 0.1583, 2.615], ["C", 0.6792, 0.3417, 2.615], ["C", 0.1796, 0.325, 3.174], ["C", 0.6796, 0.175, 3.174], ["C", 0.1812, 0.2365, 3.578], ["C", 0.6812, 0.2635, 3.578], ["O", 0.3163, 0.7112, -4.835], ["O", 0.8163, 0.7888, -4.835], ["O", 0.4507, 0.3873, -3.387], ["O", 0.9507, 0.1127, -3.387], ["O", 0.3178, 0.5813, -3.143], ["O", 0.8178, 0.9187, -3.143], ["O", 0.3218, 0.2007, -2.724], ["O", 0.8218, 0.2993, -2.724], ["O", 0.3344, 0.925, -1.338], ["O", 0.8344, 0.575, -1.338], ["O", 0.187, 0.289, -0.448], ["O", 0.687, 0.211, -0.448], ["O", 0.313, 0.789, 0.448], ["O", 0.813, 0.711, 0.448], ["O", 0.1656, 0.425, 1.338], ["O", 0.6656, 0.075, 1.338], ["O", 0.1782, 0.7007, 2.724], ["O", 0.6782, 0.7993, 2.724], ["O", 0.1822, 0.0813, 3.143], ["O", 0.6822, 0.4187, 3.143], ["O", 0.0493, 0.8873, 3.387], ["O", 0.5493, 0.6127, 3.387], ["O", 0.1837, 0.2112, 4.835], ["O", 0.6837, 0.2888, 4.835], ["Cl", 0.3209, 0.9122, -4.32], ["Cl", 0.8209, 0.5878, -4.32], ["Cl", 0.3296, 0.591, -0.113], ["Cl", 0.8296, 0.909, -0.113], ["Cl", 0.1704, 0.091, 0.113], ["Cl", 0.6704, 0.409, 0.113], ["Cl", 0.1791, 0.4122, 4.32], ["Cl", 0.6791, 0.0878, 4.32]], "relaxed_in": "r²SCAN+rVV10"}, "bulk_crystal": {"cell": {"a": 9.828, "b": 15.208, "c": 6.166, "beta": 98.15}, "sites": [["K", "4e", 0.1845, 0.0579, 0.1559], ["H", "4e", 0.2103, 0.2114, 0.8088], ["H", "4e", 0.3341, 0.1108, 0.6603], ["H", "4e", 0.3629, 0.2109, 0.9253], ["H", "4e", 0.3755, 0.0228, 0.5508], ["H", "4e", 0.4985, 0.6555, 0.9578], ["C", "4e", 0.0503, 0.7347, 0.3473], ["C", "4e", 0.1059, 0.6798, 0.8677], ["C", "4e", 0.1517, 0.6573, 0.3782], ["C", "4e", 0.2481, 0.6614, 0.8993], ["C", "4e", 0.2968, 0.6769, 0.4084], ["C", "4e", 0.3441, 0.7385, 0.9218], ["O", "4e", 0.0741, 0.217, 0.191], ["O", "4e", 0.1058, 0.5822, 0.3771], ["O", "4e", 0.2872, 0.173, 0.8674], ["O", "4e", 0.3011, 0.5869, 0.9078], ["O", "4e", 0.3722, 0.0861, 0.5331], ["O", "4e", 0.4757, 0.7206, 0.9547], ["Cl", "4e", 0.0049, 0.0917, 0.6523], ["Cl", "4e", 0.4106, 0.5901, 0.4325]], "relaxed_in": "r²SCAN+rVV10", "starting_structure": "a measured one from the Crystallography Open Database"}}, "ground_state": {"method": "r²SCAN+rVV10", "program": "dft", "energy_above_hull_meV_per_atom": 228, "magnetic_order": "none"}, "notes_on_the_results": {"notes": ["The layer changes its shape when it's freed, with atoms moving by up to 0.7 Å.", "Where the edges lie is less sure than the gap, since other valleys may come close.", "In HSE06, by the DFT code, at the same positions and without spin–orbit coupling, the layer's gap is 2.33 eV, direct or nearly so. The crystal's gap in HSE06 is 2.25 eV."]}, "run_times": {"this_property": ["r²SCAN+rVV10 single point, 23 runs (80 atoms): from 15 s to 34 s (both of those: 24 k-points) on 16 vCPUs, summing to 8.2 min.", "r²SCAN+rVV10 relaxation in a fixed cell, 9 runs (80 atoms): from 50 s (24 k-points, 12 steps) to 87 s (8 k-points, cell with vacuum, 14 steps) on 16 vCPUs, summing to 9.4 min.", "r²SCAN+rVV10 single point with band energies, 6 runs (80 atoms, 8 k-points, cell with vacuum): from 45 s (bands at 21 k-points) to 1.8 min (bands at 48 k-points) on 16 vCPUs (AMD EPYC), summing to 7.7 min.", "HSE06 single point with band energies, 2 runs (80 atoms): 31 s (8 k-points, bands at 3 k-points) and 1.8 min (4 k-points, bands at 4 k-points, cell with vacuum) on 32 vCPUs (AMD EPYC).", "Together these used 8.0 vCPU-hours."]}}